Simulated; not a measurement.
{"formula": "Ca2GaNbO6", "space_group": "P2_1/c", "property": "electric field gradients and quadrupole couplings", "method": {"name": "r²SCAN", "program": "dft", "known_error": "In our tests on 74 crystals, 83 quadrupole couplings of various elements lay typically 10% from the measured ones, and within 25% four times in five, though small ones can be far off."}, "notes": ["The gradients are for atoms at rest. Vzz is the tensor's principal value of largest size. A coupling is the size of eQVzz/h, for the isotope's tabulated quadrupole moment Q (Stone, IAEA, INDC(NDS)-0833, 2021). A site's number counts its element's sites in the structure's order.", "The remaining notes are on the crystal's structure and ground state.", "In a wide-gap oxide of Ti, V, Nb, Ta, Mo or W, the gap in r²SCAN is typically 0 to 15% below the measured edge of absorption, by our tests."], "structure": {"cell": {"a": 5.403, "b": 5.517, "c": 9.387, "beta": 124.96}, "sites": [["Ca", "4e", 0.2381, 0.0459, 0.7486], ["Ga", "2a", 0, 0, 0], ["Nb", "2d", 0.5, 0, 0.5], ["O", "4e", 0.1633, 0.2071, 0.4572], ["O", "4e", 0.2494, 0.7082, 0.4553], ["O", "4e", 0.3333, 0.0231, 0.2496]], "relaxed_in": "r²SCAN", "starting_structure": "a guess, made by putting other elements into a known structure and scaling its cell"}, "values": {"sites": {"Ca": {"Vzz_1e21_V_per_m2": -2.13, "asymmetry": 0.3, "isotope": "43Ca", "quadrupole_coupling_size_MHz": 2.1, "highest_NQR_line_MHz": 0.446}, "Ga": {"Vzz_1e21_V_per_m2": -0.64, "asymmetry": 0.34, "Vzz_axis": "at 22° to its shortest bond (to O)", "isotope": "69Ga", "quadrupole_coupling_size_MHz": 2.66, "highest_NQR_line_MHz": 1.35}, "Nb": {"Vzz_1e21_V_per_m2": -1.19, "asymmetry": 0.6, "isotope": "93Nb", "quadrupole_coupling_size_MHz": 9.23, "highest_NQR_line_MHz": 1.49}, "O1": {"Vzz_1e21_V_per_m2": 3.51, "asymmetry": 0.55, "isotope": "17O", "quadrupole_coupling_size_MHz": 2.17, "highest_NQR_line_MHz": 0.619}, "O2": {"Vzz_1e21_V_per_m2": 3.57, "asymmetry": 0.51, "isotope": "17O", "quadrupole_coupling_size_MHz": 2.21, "highest_NQR_line_MHz": 0.633}, "O3": {"Vzz_1e21_V_per_m2": 3.78, "asymmetry": 0.22, "isotope": "17O", "quadrupole_coupling_size_MHz": 2.34, "highest_NQR_line_MHz": 0.696}}}, "ground_state": {"method": "r²SCAN", "program": "dft", "energy_above_hull_meV_per_atom": 2, "magnetic_order": "none"}, "notes_on_the_results": {"notes": ["By Löwdin's projections, Ga's p orbital along the axis of Vzz holds 0.46 electrons, and the two across it 0.45 each on average. These counts move charge from anions to cations, so they compare only between sites with like neighbours, and to about 0.03 electron. In our tests an imbalance of under 0.2 electron followed the gradient poorly."]}, "run_times": {"this_property": ["r²SCAN single point with electric field gradients (20 atoms, 200 k-points): 9 s on 16 vCPUs (AMD EPYC).", "r²SCAN single point (20 atoms, 200 k-points): 12 s on 16 vCPUs (AMD EPYC).", "Together these used 5.6 vCPU-minutes."]}}